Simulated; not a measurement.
{"formula": "MgTe", "space_group": "R3m", "property": "band gap under pressure", "method": {"name": "r²SCAN+rVV10, from cells of slightly less and more volume with the shape and atoms relaxed, at 0 K", "program": "dft", "known_error": "In our tests of r²SCAN on nine mostly stiff crystals without moments, the gap's dE/d ln V was on average 1.0 eV from the measured one and its dE/dP 7 meV per GPa, though a soft crystal's error per GPa can be many times that."}, "notes": ["The slopes leave out spin–orbit coupling, which can change them.", "The remaining notes are on the crystal's structure and ground state.", "The gap in r²SCAN+rVV10 is typically 20 to 30% too narrow, by our tests.", "With spin–orbit coupling a gap in r²SCAN+rVV10 is usually too narrow, so it needn't be nearer the real one than the gap without."], "structure": {"cell": {"a": 4.559, "c": 33.413}, "sites": [["Mg", "3a", 0, 0, 0], ["Mg", "3a", 0, 0, 0.222], ["Mg", "3a", 0, 0, 0.4444], ["Te", "3a", 0, 0, 0.0835], ["Te", "3a", 0, 0, 0.3056], ["Te", "3a", 0, 0, 0.528]], "relaxed_in": "r²SCAN+rVV10", "starting_structure": "a calculated one from the Alexandria database"}, "values": {"gap_slope_with_pressure_meV_per_GPa": 127, "gap_slope_with_log_volume_eV": -4.91, "least_direct_gap_slope_with_log_volume_eV": -4.91, "hydrostatic_bulk_modulus_GPa": 38.6}, "ground_state": {"method": "r²SCAN+rVV10", "program": "dft", "energy_above_hull_meV_per_atom": 0, "band_gap_eV": 3.13, "band_gap_with_spin_orbit_eV": 2.88, "magnetic_order": "none"}, "notes_on_the_results": {"notes": ["With 2% less and more volume (steps of 0.02 in ln V), and the shape and atoms relaxed, the pressure changes by +0.80 and −0.74 GPa, which is a bulk modulus of 38.6 GPa. Each 1% of volume changes a by 0.34% and c by 0.33%.", "The r²SCAN+rVV10 gap changes by +99 meV when squeezed and by −97 meV when stretched, so dE/d ln V is −4.91 eV and dE/dP is 127.3 meV per GPa.", "The gap stays direct, so the least direct gap has nearly the same slope."]}, "run_times": {"this_property": ["r²SCAN+rVV10 relaxation in a fixed cell, 5 runs (6 atoms, 242 k-points): from 8 s (2 steps) to 12 s (3 steps) on 16 vCPUs (AMD EPYC), summing to 50 s.", "r²SCAN+rVV10 single point with band energies, 3 runs (6 atoms, 50 k-points, bands at 25 k-points): 7 to 9 s each on 4 vCPUs (AMD EPYC), summing to 24 s.", "Together these used 15 vCPU-minutes."]}}